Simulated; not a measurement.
{"formula": "Nb2VW8", "space_group": "C2/m", "property": "plasma frequency and Fermi velocity", "method": {"name": "r²SCAN", "program": "The DFT code and BoltzTraP2 26.3.1", "known_error": "In our tests on 28 metals, its plasma frequencies missed the measured ones by 13% in the median and were mostly too high, most of all in the magnets Fe and FeSn, at 1.7 and 2.6 times the measured."}, "notes": ["The sums over the Fermi surface are at 300 K, without spin–orbit coupling. The plasma frequency is Drude's, unscreened. All electrons are taken to have one mean free path λ, which isn't calculated. Correlations that make electrons heavier are left out."], "caution": "Some of these results are doubtful; see the notes after them.", "values": {"plasma_frequency_eV": 6.25, "rms_fermi_velocity_1e5_m_per_s": 7.71, "resistivity_times_mean_free_path_1e-16_ohm_m2": 10.4, "lowest_plasma_frequency_eV": 5.81, "highest_plasma_frequency_eV": 6.66, "resistivity_times_mean_free_path_along_best_axis_1e-16_ohm_m2": 9.17, "resistivity_times_mean_free_path_along_worst_axis_1e-16_ohm_m2": 12.1}, "structure": {"cell": {"a": 16.176, "b": 3.17, "c": 7.102, "beta": 105.3}, "sites": [["Nb", "4i", 0.2729, 0, 0.3609], ["V", "2a", 0, 0, 0], ["W", "4i", 0.0886, 0, 0.4504], ["W", "4i", 0.18, 0, 0.9103], ["W", "4i", 0.3675, 0, 0.8245], ["W", "4i", 0.4557, 0, 0.2715]], "relaxed_in": "r²SCAN", "starting_structure": "a calculated one from the Alexandria database"}, "ground_state": {"method": "r²SCAN", "program": "dft", "energy_above_hull_meV_per_atom": 17, "magnetic_order": "none"}, "notes_on_the_results": {"notes": ["The plasma frequency is 6.66 eV along b, 6.26 at 22° from c and 5.81 at 11° from [101], with a root mean square of 6.25. On their own k-mesh, these sums have 0.40 states per eV and atom at the Fermi level.", "The resistivity times λ is 9.17 × 10⁻¹⁶ Ω m² along b, 10.3 at 20° from c and 12.1 at 20° from the normal to the bc plane, with a harmonic mean of 10.4.", "A check of the slopes at some points suggests that the interpolation makes the plasma frequency about 3% too low."]}, "run_times": {"this_property": ["r²SCAN single point with band energies, 16 runs (11 atoms, 288 k-points): from 13 s (bands at 128 k-points) to 45 s (bands at 1,225 k-points) on 16 vCPUs (AMD EPYC), summing to 7.4 min.", "BoltzTraP2, band interpolation and Boltzmann transport, 4 runs (11 atoms): from 8 s (8 bands, 128 irreducible k-points) to 54 s (9 bands, 2,806 irreducible k-points) on 4 vCPUs (AMD EPYC), summing to 88 s.", "BoltzTraP2, band interpolation and Boltzmann transport (11 atoms, 9 bands, 7,352 irreducible k-points): 2.7 min on 32 vCPUs (AMD EPYC).", "Together these used 3.5 vCPU-hours."]}}